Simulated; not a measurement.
{"formula": "SrPbSn2Cl8", "space_group": "P-1", "property": "electric field gradients and quadrupole couplings", "method": {"name": "r²SCAN+rVV10", "program": "dft", "known_error": "In our tests on 74 crystals, 83 quadrupole couplings of various elements lay typically 10% from the measured ones, and within 25% four times in five, though small ones can be far off."}, "notes": ["The gradients are for atoms at rest. Vzz is the tensor's principal value of largest size. A coupling is the size of eQVzz/h, for the isotope's tabulated quadrupole moment Q (Stone, IAEA, INDC(NDS)-0833, 2021). A site's number counts its element's sites in the structure's order.", "Spin–orbit coupling is left out, which can move the gradients at and beside Pb and Sn. In our tests it moved some heavy elements' by next to nothing, and Bi's in Bi₂Se₃ by over half.", "We haven't compared a gradient at Pb with measurement, so the known error doesn't cover it.", "The remaining notes are on the crystal's structure and ground state.", "Without spin–orbit coupling, the gap in r²SCAN+rVV10 of a halide of Tl or Pb is typically about 10% too narrow.", "With spin–orbit coupling a gap in r²SCAN+rVV10 is usually too narrow, so it needn't be nearer the real one than the gap without."], "caution": "Some of these results are doubtful; see the notes after them.", "structure": {"cell": {"a": 5.961, "b": 6.78, "c": 9.027, "alpha": 89.86, "beta": 89.47, "gamma": 89.69}, "sites": [["Sr", "1a", 0, 0, 0], ["Pb", "1b", 0, 0, 0.5], ["Sn", "2i", 0.5285, 0.495, 0.7493], ["Cl", "2i", 0.2093, 0.8028, 0.749], ["Cl", "2i", 0.2797, 0.8872, 0.2483], ["Cl", "2i", 0.2626, 0.3478, 0.5505], ["Cl", "2i", 0.2632, 0.3501, 0.9534]], "relaxed_in": "r²SCAN+rVV10", "starting_structure": "a calculated one from the Alexandria database"}, "values": {"sites": {"Sr": {"Vzz_1e21_V_per_m2": 3.43, "asymmetry": 0.89, "isotope": "87Sr", "quadrupole_coupling_size_MHz": 25.3, "highest_NQR_line_MHz": 3.93}, "Pb": {"Vzz_1e21_V_per_m2": 7.92, "asymmetry": 0.93}, "Sn": {"Vzz_1e21_V_per_m2": -8.58, "asymmetry": 0.34}, "Cl1": {"Vzz_1e21_V_per_m2": -7.29, "asymmetry": 0.86, "Vzz_axis": "at 89° to its shortest bond (to Sn)", "isotope": "35Cl", "quadrupole_coupling_size_MHz": 14.4, "highest_NQR_line_MHz": 8.04}, "Cl2": {"Vzz_1e21_V_per_m2": -6.02, "asymmetry": 0.72, "Vzz_axis": "at 84° to its shortest bond (to Sn)", "isotope": "35Cl", "quadrupole_coupling_size_MHz": 11.9, "highest_NQR_line_MHz": 6.43}, "Cl3": {"Vzz_1e21_V_per_m2": 10.9, "asymmetry": 0.49, "Vzz_axis": "at 12° to its shortest bond (to Sn)", "isotope": "35Cl", "quadrupole_coupling_size_MHz": 21.5, "highest_NQR_line_MHz": 11.2}, "Cl4": {"Vzz_1e21_V_per_m2": 9.17, "asymmetry": 0.46, "Vzz_axis": "towards a neighbouring Sn", "isotope": "35Cl", "quadrupole_coupling_size_MHz": 18.1, "highest_NQR_line_MHz": 9.38}}}, "ground_state": {"method": "r²SCAN+rVV10", "program": "dft", "energy_above_hull_meV_per_atom": 66, "magnetic_order": "none"}, "notes_on_the_results": {"notes": ["By Löwdin's projections, Cl1's p orbital along the axis of Vzz holds 1.92 electrons, and the two across it 1.78 each on average; Cl3's p orbital along the axis of Vzz holds 1.67 electrons, and the two across it 1.89 each on average; Cl4's p orbital along the axis of Vzz holds 1.70 electrons, and the two across it 1.88 each on average. These counts move charge from anions to cations, so they compare only between sites with like neighbours, and to about 0.03 electron. In our tests such counts followed large changes of a gradient, but not always those of about 10%.", "Where the asymmetry is near 1, Vzz's sign and axis say little."]}, "run_times": {"this_property": ["r²SCAN+rVV10 single point with electric field gradients (12 atoms, 96 k-points): 26 s on 16 vCPUs (Intel Xeon).", "r²SCAN+rVV10 single point (12 atoms, 96 k-points): 14 s on 16 vCPUs (Intel Xeon).", "Together these used 11 vCPU-minutes."]}}